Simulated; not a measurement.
{"formula": "Rb4AgAuSb2", "space_group": "C2/m", "property": "spin–orbit splittings at the band edges", "method": {"name": "r²SCAN with spin–orbit coupling", "program": "dft", "known_error": "In our tests on 11 semiconductors with no atom heavier than tellurium, r²SCAN's split-off energies were typically 5% under the measured ones (in Carrier and Wei, arXiv:cond-mat/0403409), while its gaps are usually too narrow, and its spin splittings have had only one test against measurement (Sakano et al., arXiv:1205.3005)."}, "notes": ["The bands, and so the gap, were made self-consistent with spin–orbit coupling, with no atom moved.", "The crystal has an inversion, which with time reversal keeps every level twofold, so no band's spins are split.", "Coordinates of k are in the reciprocal axes of the conventional cell.", "The remaining notes are on the crystal's structure and ground state.", "The gap in r²SCAN+rVV10 is typically 20 to 30% too narrow, by our tests."], "structure": {"cell": {"a": 8.196, "b": 10.88, "c": 6.551, "beta": 90.51}, "sites": [["Rb", "8j", 0.1587, 0.3308, 0.7459], ["Ag", "2a", 0, 0, 0], ["Au", "2c", 0, 0, 0.5], ["Sb", "4i", 0.258, 0, 0.7504]], "relaxed_in": "r²SCAN+rVV10", "starting_structure": "a calculated one from the Open Quantum Materials Database"}, "values": {"r²SCAN_gap_without_the_coupling_eV": 1.44, "r²SCAN_gap_with_the_coupling_eV": 1.39, "valence_top_at": "near k = (0, 0, 0.17)", "conduction_bottom_at": "Γ", "valence_spin_splitting_meV": 0, "valence_spin_splitting_coefficient_α_eV_Å": 0, "conduction_spin_splitting_meV": 0, "conduction_spin_splitting_coefficient_α_eV_Å": 0}, "ground_state": {"method": "r²SCAN+rVV10", "program": "dft", "energy_above_hull_meV_per_atom": 0, "magnetic_order": "none"}, "notes_on_the_results": {"notes": ["Without the coupling, neither edge is a threefold level that lies clear of the other bands, so no split-off energy is given."]}, "run_times": {"this_property": ["r²SCAN single point, 2 runs (8 atoms): 7 s (36 k-points) and 41 s (144 k-points) on 4 vCPUs.", "r²SCAN single point with band energies, 2 runs (8 atoms, 36 k-points): 17 s (bands at 75 k-points) and 26 s (bands at 20 k-points) on 4 vCPUs.", "r²SCAN+SOC single point with band energies (8 atoms, 36 k-points, with a search for the band edges over many further k-points): 10 s on 16 vCPUs (Intel Xeon).", "Together these used 8.7 vCPU-minutes."]}}